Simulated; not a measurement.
{"material": "amorphous Hf₆₂Si₂₆Y₁₂ oxynitride with 40% N", "family": "amorphous high-κ oxides", "design": {"base": "Hf", "second": "Si", "second_percent": 26, "third": "Y", "third_percent": 12, "fourth": null, "fourth_percent": 0, "nitrogen": 40}, "nominal_atomic_percent": {"Hf": 23.69, "N": 24.71, "O": 37.07, "Si": 9.94, "Y": 4.59}, "method": "One cell of this glass, which learned potentials quenched from the melt and DFT then relaxed. One cell's values scatter about the glass's. Springs kept the hot anions from pairing. So fast a quench leaves more disorder than a real glass has, and the composition may really crystallise or unmix. VASP then calculated the cells in r²SCAN+rVV10 at one k-point, without spin. A cell counts as relaxed if no force is over 0.15 eV/Å. A learned potential proposes how the ions follow a strain or a field, and directions in which it slides are pinned. That can leave one cell's modulus a fifth too high. The moduli are Voigt's averages, an upper bound. Neighbours are counted within 1.32 times the cation's usual distance to its three nearest anions, and their means are over the cations. The mean bond length averages each kind of bond's median. The formation energy is from the elements' crystals and molecules, whose runs had their own cutoff and k-meshes, with no correction. The electrons' responses are plain r²SCAN's. The spectrum is of independent electrons on a finer mesh, with the empty bands raised by HSE06's shift. Tauc's line is fitted where α is 30,000 to 200,000 per cm, and no gap is given where it ends well below the cells' lowest transitions. The index is at 633 nm, from ε∞ in a finite field, with that spectrum's dispersion.", "check_against_measurements": {"summary": "Against measurements on dense films and bulk glasses of oxides and oxynitrides, this method's mean error, and its root-mean-square error in a change, were: density 1% low and 5% (45 cases); Young's modulus 18% low and 21% (29 cases); index 1% high and 3% (34 cases); dielectric constant κ 3% low and 37% (76 cases); Tauc gap 13% low and 23% (31 cases, and 1 with no value). Over amorphous materials of all sorts, they were 1% high and 2% for 50 bond lengths, and 1% high and 13% for 53 coordination numbers. No formation energy or thermal conductivity was compared.", "properties": {"density": {"bar": "met", "least_change_taken_as_resolved": "12%"}, "Young's modulus": {"bar": "missed, with an error in a change of 21% (23% among films), against a bar of 11% and 64% for predicting no change", "least_change_taken_as_resolved": "26%"}, "refractive index": {"bar": "missed, with an error in a change of 4.1% among films, against a bar of 3.5% and 19% for predicting no change", "least_change_taken_as_resolved": "7%"}, "dielectric constant κ": {"bar": "missed, with an error in a change of 37% (45% among films), against a bar of 15% and 90% for predicting no change", "least_change_taken_as_resolved": "57%"}, "Tauc gap": {"bar": "missed, with an error in a change of 23%, against a bar of 9% and 39% for predicting no change", "least_change_taken_as_resolved": "26%"}, "mean bond length": {"bar": "missed, with an error in a change of 2.7% among films, against a bar of 2% and 22% for predicting no change", "least_change_taken_as_resolved": "4%"}, "mean coordination number": {"bar": "missed, with an error in a change of 13% (15% among films), against a bar of 10% and 69% for predicting no change", "least_change_taken_as_resolved": "17%"}}}, "atoms_in_the_cell": {"Hf": 23, "N": 24, "O": 36, "Si": 10, "Y": 4}, "density_g_per_cm3": 7.841, "youngs_modulus_gpa": 168.144, "mean_coordination": 5.459, "mean_bond_length_angstrom": 2.072, "formation_energy_ev_per_atom": -2.705, "static_dielectric_constant": 17.36, "refractive_index": 2.239, "tauc_gap_ev": 3.697, "bulk_modulus_gpa": 149.411, "shear_modulus_gpa": 64.058, "electronic_dielectric_constant": 4.784, "hse06_gap_between_levels_at_gamma_ev": 3.702, "failures": [], "structure_from_the_learned_potential": {"cubic_cell_side_angstrom": 10.625, "positions_angstrom": {"Hf": [[4.953, 5.541, 5.993], [0.223, 8.627, 7.21], [4.791, 1.148, 3.307], [2.435, 9.163, 3.329], [2.317, 3.479, 6.539], [5.922, 7.287, 2.901], [8.13, 5.472, 1.01], [10.368, 7.109, 2.892], [7.211, 0.036, 1.652], [2.24, 6.802, 5.327], [0.779, 4.737, 0.518], [10.513, 1.207, 6.621], [5.164, 8.729, 5.662], [0.392, 7.962, 10.396], [3.748, 4.248, 2.764], [4.94, 1.093, 8.485], [8.843, 1.492, 9.856], [7.609, 9.14, 9.531], [9.174, 2.362, 2.466], [6.827, 3.822, 7.989], [3.883, 8.007, 8.492], [8.44, 9.9, 4.355], [6.947, 2.566, 4.915]], "N": [[3.29, 2.126, 7.845], [5.83, 2.628, 9.523], [4.558, 9.745, 7.602], [0.663, 6.677, 6.559], [3.22, 4.833, 5.089], [1.777, 6.589, 0.494], [8.572, 3.546, 4.19], [4.957, 3.836, 1.169], [4.339, 6.297, 9.92], [9.698, 6.69, 0.971], [3.935, 7.237, 6.613], [0.302, 2.787, 3.568], [6.243, 1.845, 6.88], [6.178, 6.97, 5.004], [10.609, 3.604, 6.453], [6.042, 9.764, 0.113], [7.788, 0.221, 8.469], [7.656, 2.163, 0.894], [1.745, 7.741, 8.655], [8.808, 10.032, 0.314], [1.65, 1.725, 5.562], [6.883, 0.928, 3.648], [9.28, 0.228, 2.721], [0.05, 5.266, 8.994]], "O": [[7.047, 5.21, 9.774], [2.008, 8.927, 5.351], [4.276, 10.491, 4.76], [4.194, 8.137, 3.909], [9.95, 9.902, 5.868], [9.6, 8.345, 8.763], [2.419, 5.004, 7.908], [1.882, 3.308, 10.275], [1.691, 7.237, 3.431], [3.632, 8.52, 0.227], [3.689, 0.392, 10.122], [6.998, 9.798, 5.998], [10.445, 1.601, 8.573], [9.583, 4.028, 1.234], [8.476, 5.216, 7.214], [3.875, 10.123, 2.106], [10.329, 5.442, 4.19], [6.606, 4.355, 5.911], [5.384, 1.235, 1.36], [0.352, 8.909, 2.054], [4.158, 6.41, 2.033], [5.101, 4.812, 7.85], [6.273, 7.626, 8.78], [0.819, 9.943, 0.036], [1.136, 10.404, 7.646], [3.004, 2.283, 3.178], [1.963, 4.508, 2.103], [5.235, 3.053, 3.953], [10.408, 1.417, 0.754], [8.724, 3.296, 8.712], [8.53, 1.251, 5.92], [6.623, 7.043, 0.746], [7.433, 5.844, 2.846], [9.088, 7.931, 4.169], [6.94, 9.01, 2.964], [1.469, 0.267, 3.312]], "Si": [[10.251, 10.352, 1.289], [5.984, 2.623, 0.609], [9.727, 4.397, 7.863], [1.587, 1.779, 3.849], [7.343, 0.547, 6.889], [6.026, 6.498, 9.937], [3.423, 6.882, 0.62], [10.202, 3.852, 4.667], [1.234, 6.133, 8.11], [4.416, 9.986, 0.54]], "Y": [[8.143, 5.855, 5.05], [2.883, 0.108, 6.426], [1.628, 1.194, 9.752], [3.865, 4.042, 9.599]]}}, "structure_relaxed_by_dft": {"cubic_cell_side_angstrom": 10.619, "positions_angstrom": {"Hf": [[4.968, 5.535, 6.003], [0.268, 8.627, 7.169], [4.787, 1.161, 3.295], [2.547, 9.199, 3.434], [2.339, 3.46, 6.543], [5.942, 7.266, 2.888], [8.117, 5.442, 1.004], [10.378, 7.107, 2.864], [7.177, 0.016, 1.632], [2.228, 6.757, 5.311], [0.761, 4.739, 0.534], [10.506, 1.217, 6.617], [5.172, 8.706, 5.661], [0.363, 7.975, 10.396], [3.738, 4.257, 2.773], [4.994, 1.046, 8.527], [8.826, 1.506, 9.847], [7.627, 9.126, 9.464], [9.151, 2.352, 2.482], [6.83, 3.824, 7.978], [3.881, 7.976, 8.492], [8.444, 9.879, 4.343], [6.932, 2.58, 4.91]], "N": [[3.31, 2.125, 7.865], [5.848, 2.631, 9.523], [4.596, 9.721, 7.607], [0.651, 6.655, 6.549], [3.228, 4.82, 5.09], [1.749, 6.602, 0.531], [8.578, 3.556, 4.194], [4.933, 3.838, 1.161], [4.315, 6.29, 9.932], [9.678, 6.655, 0.94], [3.922, 7.226, 6.603], [0.302, 2.751, 3.584], [6.213, 1.85, 6.856], [6.205, 6.966, 5.023], [10.602, 3.59, 6.45], [6.025, 9.784, 0.052], [7.757, 0.25, 8.454], [7.645, 2.17, 0.909], [1.736, 7.732, 8.657], [8.77, 10.043, 0.273], [1.683, 1.715, 5.559], [6.866, 0.92, 3.644], [9.243, 0.219, 2.694], [0.061, 5.254, 8.994]], "O": [[7.038, 5.202, 9.778], [2.03, 8.901, 5.449], [4.163, 10.441, 4.698], [4.239, 8.096, 3.913], [9.952, 9.912, 5.851], [9.588, 8.36, 8.725], [2.425, 5.004, 7.895], [1.875, 3.314, 10.292], [1.696, 7.338, 3.439], [3.62, 8.514, 0.23], [3.664, 0.402, 10.118], [7.0, 9.8, 5.98], [10.419, 1.621, 8.567], [9.573, 4.004, 1.237], [8.476, 5.22, 7.226], [3.929, 10.1, 2.111], [10.383, 5.438, 4.181], [6.623, 4.353, 5.91], [5.366, 1.245, 1.357], [0.217, 8.871, 1.947], [4.152, 6.397, 2.045], [5.119, 4.837, 7.869], [6.267, 7.601, 8.779], [0.8, 9.961, 0.008], [1.131, 10.427, 7.654], [3.007, 2.283, 3.17], [1.946, 4.521, 2.125], [5.23, 3.076, 3.934], [10.372, 1.418, 0.753], [8.713, 3.306, 8.72], [8.524, 1.271, 5.913], [6.592, 7.025, 0.769], [7.457, 5.844, 2.851], [9.11, 7.932, 4.158], [6.94, 8.991, 2.94], [1.478, 0.245, 3.287]], "Si": [[10.207, 10.344, 1.261], [5.984, 2.635, 0.618], [9.732, 4.393, 7.863], [1.599, 1.76, 3.844], [7.333, 0.565, 6.869], [6.001, 6.479, 9.947], [3.398, 6.879, 0.64], [10.215, 3.844, 4.662], [1.229, 6.13, 8.1], [4.404, 9.976, 0.523]], "Y": [[8.175, 5.862, 5.067], [2.898, 0.122, 6.471], [1.613, 1.207, 9.739], [3.853, 4.018, 9.583]]}}, "run_times": ["melt and quench on the learned potential PET-MAD-S 1.6 (with VASP's single points, to correct its pressure), 6 runs (97 to 102 atoms): 3,270 to 5,503 s each on 4 vCPUs (AMD EPYC, Intel Xeon).", "r²SCAN+rVV10 relaxation in VASP, 6 runs (97 to 102 atoms): 254 to 967 s each on 16 vCPUs (AMD EPYC, Intel Xeon).", "r²SCAN response to a field in VASP, 4 runs (97 to 102 atoms): 929 to 1,599 s each on 16 vCPUs (AMD EPYC, Intel Xeon).", "r²SCAN+rVV10 force constants in VASP, 4 runs (97 to 102 atoms): 465 to 787 s each on 16 vCPUs (AMD EPYC, Intel Xeon).", "r²SCAN+rVV10 elastic constants in VASP, 6 runs (97 to 102 atoms): 1,054 to 1,456 s each on 16 vCPUs (AMD EPYC, Intel Xeon).", "HSE06 levels in VASP, 4 runs (97 to 102 atoms): 215 to 298 s each on 16 vCPUs (AMD EPYC, Intel Xeon).", "r²SCAN optical spectrum in VASP, 4 runs (97 to 102 atoms): 656 to 889 s each on 16 vCPUs (Intel Xeon)."]}